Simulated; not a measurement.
{"formula": "Y4Pd3Ag", "space_group": "Pmm2", "property": "relaxed structure and formation energy", "method": {"name": "r²SCAN", "program": "dft", "known_error": "On alloys and other crystals with few anions or none in our tests, it missed measured formation enthalpies by 0.05 eV per atom and volumes by 1.5% on average. Its competing phases and elements may have used any of our builds. Put on one zero, their energies agreed within 0.13 meV per atom in nine of ten, but about one magnetic run in fifty ended in another state."}, "notes": ["A learned potential took the relaxation's first steps, and DFT finished it. No distortion of lower symmetry was looked for, except any that an order of spins or orbitals brings, so the crystal may be unstable against one.", "The hull is built from a list of measured and predicted phases of these elements, in the same method. Most of those were relaxed by a learned potential and then loosely by DFT, which in a few left the potential's cell as it was.", "In our tests the cohesive energies of 22 transition metals missed by 0.4 eV per atom on average, and a compound carries its elements' errors in proportion.", "The states at the Fermi level are averaged over about 0.1 eV.", "A label such as Y1 counts that element's sites, in the structure's order.", "The formation energy is relative to hcp Y (ferromagnetic in r²SCAN, unlike the real metal; the moments lower that metal by about 40 meV per Y atom), fcc Pd (ferromagnetic in r²SCAN, unlike the real metal; the moments lower that metal by about 10 meV per Pd atom) and fcc Ag.", "Our list of phases has no other structure of this formula, so none was compared."], "values": {"formation_energy_eV_per_atom": -0.765, "energy_above_hull_meV_per_atom": 6, "cohesive_energy_eV_per_atom": 4.72, "band_gap_eV": 0.0, "states_at_fermi_level_per_eV_per_atom": 0.65, "unenhanced_sommerfeld_coefficient_mJ_per_K2_per_mol_of_atoms": 1.54, "density_g_per_cm3": 7.1, "volume_Å3_per_atom": 22.87, "magnetic_order": "none", "dimensions_of_bonding": 3, "is_polar": true, "nearest_neighbours_Å": {"Y–Pd": 2.85, "Pd–Ag": 2.9}, "neighbours": {"Y1": "3 Pd (1 at 2.91 and 2 at 3.01 Å) and 4 Ag at 3.04 Å", "Y2": "5 Pd (1 at 2.85 and 4 at 3.05 Å) and 2 Ag at 3.04 Å", "Y3": "7 Pd (1 at 2.96, 2 at 2.99 and 4 at 3.03 Å) and 8 Y (2 at 3.64, 2 at 3.74 and 4 at 3.77 Å)", "Y4": "6 Pd (2 at 2.94 and 4 at 3.01 Å), 1 Ag at 3.05 Å and 8 Y (2 at 3.64, 2 at 3.74 and 4 at 3.85 Å)", "Pd1 and Pd2": "7 Y at 2.85 to 3.03 Å and 2 Pd at 2.94 Å", "Pd3": "2 Ag at 2.90 Å and 7 Y (1 at 2.96, 2 at 3.01 and 4 at 3.05 Å)", "Ag": "2 Pd at 2.90 Å and 7 Y (6 at 3.04 and 1 at 3.05 Å)"}, "shortest_distances_of_other_pairs_Å": {"Ag–Ag": 3.74}, "lowest_mixture_of_other_formulas": [{"formula": "YPd", "space_group": "Cmcm", "share_of_atoms": 0.75, "formation_energy_eV_per_atom": -0.921, "structure_is_from": "the Materials Project"}, {"formula": "YAg", "space_group": "Pm-3m", "share_of_atoms": 0.25, "formation_energy_eV_per_atom": -0.323, "structure_is_from": "the Materials Project"}], "energy_above_that_mixture_meV_per_atom": 6}, "structure": {"cell": {"a": 3.736, "b": 4.637, "c": 10.562}, "sites": [["Y", "1a", 0, 0, 0], ["Y", "1b", 0, 0.5, 0.285], ["Y", "1c", 0.5, 0, 0.5035], ["Y", "1d", 0.5, 0.5, 0.7696], ["Pd", "1a", 0, 0, 0.725], ["Pd", "1b", 0, 0.5, 0.5546], ["Pd", "1c", 0.5, 0, 0.2231], ["Ag", "1d", 0.5, 0.5, 0.0584]], "relaxed_in": "r²SCAN", "before_relaxation": {"source": "a calculated one from the Alexandria database", "space_group": "Pmm2", "cell": {"a": 3.751, "b": 4.666, "c": 10.622}, "sites": [["Y", "1a", 0, 0, 0], ["Y", "1b", 0, 0.5, 0.2866], ["Y", "1c", 0.5, 0, 0.5039], ["Y", "1d", 0.5, 0.5, 0.771], ["Pd", "1a", 0, 0, 0.7262], ["Pd", "1b", 0, 0.5, 0.5555], ["Pd", "1c", 0.5, 0, 0.2247], ["Ag", "1d", 0.5, 0.5, 0.059]]}}, "notes_on_the_results": {"notes": ["The relaxed crystal is itself among the listed phases, one from Alexandria.", "No lower state came from starting with parallel or opposed spins."]}, "run_times": {"relaxation_and_ground_state": ["The learned potential PET-MAD, first guess at the structure, which DFT may not use (8 atoms): 13 s on 4 vCPUs (AMD EPYC).", "r²SCAN single point, 11 runs (8 atoms): from 14 s (192 k-points, light settings) to 33 s (192 k-points, spin-polarised, light settings) on 4 vCPUs (AMD EPYC), summing to 5.1 min.", "r²SCAN relaxation, 2 runs (8 atoms, 5 steps): 13 s (210 k-points) and 17 s (480 k-points) on 16 vCPUs (AMD EPYC).", "r²SCAN single point with band energies (8 atoms, 252 k-points, bands at 224 k-points): 20 s on 16 vCPUs (AMD EPYC).", "Together these used 34 vCPU-minutes."]}}